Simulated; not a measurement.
{"formula": "C20H30Li2N2O12", "space_group": "P-1", "property": "spin–orbit splittings at the band edges", "method": {"name": "r²SCAN with spin–orbit coupling", "program": "dft", "known_error": "In our tests on 11 semiconductors with no atom heavier than tellurium, r²SCAN's split-off energies were typically 5% under the measured ones (in Carrier and Wei, arXiv:cond-mat/0403409), while its gaps are usually too narrow, and its spin splittings have had only one test against measurement (Sakano et al., arXiv:1205.3005)."}, "notes": ["The bands, and so the gap, were made self-consistent with spin–orbit coupling, with no atom moved.", "The crystal has an inversion, which with time reversal keeps every level twofold, so no band's spins are split.", "Coordinates of k are in the reciprocal axes of the conventional cell.", "The remaining notes are on the crystal's structure and ground state.", "In a crystal of molecules, the gap in r²SCAN+rVV10 was typically 35 to 45% narrower than by G₀W₀ in our tests."], "structure": {"cell": {"a": 7.371, "b": 8.11, "c": 10.412, "alpha": 99.23, "beta": 107.92, "gamma": 90.47}, "sites": [["Li", "2i", 0.2286, 0.1614, 0.4465], ["C", "2i", 0.0161, 0.4278, 0.1169], ["C", "2i", 0.0216, 0.3546, 0.2405], ["C", "2i", 0.1119, 0.4496, 0.9192], ["C", "2i", 0.133, 0.3761, 0.0345], ["C", "2i", 0.2338, 0.0558, 0.8608], ["C", "2i", 0.3028, 0.9841, 0.7563], ["C", "2i", 0.3443, 0.1815, 0.9628], ["C", "2i", 0.41, 0.8349, 0.1461], ["C", "2i", 0.4804, 0.0385, 0.7527], ["C", "2i", 0.4787, 0.7635, 0.0407], ["O", "2i", 0.0529, 0.2764, 0.5361], ["O", "2i", 0.0848, 0.586, 0.6887], ["O", "2i", 0.1291, 0.2381, 0.2714], ["O", "2i", 0.2115, 0.9235, 0.4121], ["O", "2i", 0.455, 0.5722, 0.686], ["O", "2i", 0.485, 0.2803, 0.5187], ["N", "2i", 0.2727, 0.2604, 0.0693], ["H", "2i", 0.011, 0.6718, 0.5453], ["H", "2i", 0.0793, 0.3715, 0.6114], ["H", "2i", 0.1081, 0.8595, 0.4261], ["H", "2i", 0.0937, 0.0159, 0.8623], ["H", "2i", 0.1998, 0.4118, 0.8547], ["H", "2i", 0.2382, 0.1829, 0.1273], ["H", "2i", 0.2173, 0.8862, 0.677], ["H", "2i", 0.2719, 0.7918, 0.1494], ["H", "2i", 0.319, 0.8514, 0.4303], ["H", "2i", 0.3283, 0.5833, 0.6969], ["H", "2i", 0.3954, 0.6646, 0.961], ["H", "2i", 0.4671, 0.0176, 0.3294], ["H", "2i", 0.4537, 0.3734, 0.2258], ["H", "2i", 0.4848, 0.3748, 0.5906], ["H", "2i", 0.4914, 0.6689, 0.555]], "relaxed_in": "r²SCAN+rVV10", "starting_structure": "a measured one from the Crystallography Open Database"}, "values": {"r²SCAN_gap_without_the_coupling_eV": 2.4, "r²SCAN_gap_with_the_coupling_eV": 2.4, "valence_top_at": "zone-boundary point k = (0, 0.5, −0.5)", "conduction_bottom_at": "zone-boundary point k = (0, 0.5, −0.5)", "valence_spin_splitting_meV": 0, "valence_spin_splitting_coefficient_α_eV_Å": 0, "conduction_spin_splitting_meV": 0, "conduction_spin_splitting_coefficient_α_eV_Å": 0}, "ground_state": {"method": "r²SCAN+rVV10", "program": "dft", "energy_above_hull_meV_per_atom": 109, "magnetic_order": "none"}, "notes_on_the_results": {"notes": ["Without the coupling, neither edge is a threefold level that lies clear of the other bands, so no split-off energy is given.", "The remaining notes are on the crystal's structure and ground state.", "Its volume ends 5% smaller than in the measured structure from which it began. The calculation leaves out thermal and zero-point expansion."]}, "run_times": {"this_property": ["r²SCAN single point, 2 runs (66 atoms): 8 s (18 k-points) and 30 s (75 k-points) on 16 vCPUs (Intel Xeon).", "r²SCAN single point with band energies, 2 runs (66 atoms, 18 k-points): 13 s (bands at 54 k-points) and 39 s (bands at 89 k-points) on 16 vCPUs.", "r²SCAN+SOC single point with band energies (66 atoms, 18 k-points, with a search for the band edges over many further k-points): 32 s on 16 vCPUs (Intel Xeon).", "Together these used 33 vCPU-minutes."]}}